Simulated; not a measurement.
{"formula": "Y3SbTe2", "space_group": "P-3m1", "property": "electric field gradients and quadrupole couplings", "method": {"name": "r²SCAN+rVV10", "program": "dft", "known_error": "In our tests on 74 crystals, 83 quadrupole couplings of various elements lay typically 10% from the measured ones, and within 25% four times in five, though small ones can be far off."}, "notes": ["The gradients are for atoms at rest. Vzz is the tensor's principal value of largest size. A coupling is the size of eQVzz/h, for the isotope's tabulated quadrupole moment Q (Stone, IAEA, INDC(NDS)-0833, 2021). A site's number counts its element's sites in the structure's order.", "Spin–orbit coupling is left out, which can move the gradients at and beside Sb and Te. In our tests it moved some heavy elements' by next to nothing, and Bi's in Bi₂Se₃ by over half."], "caution": "Some of these results are doubtful; see the notes after them.", "values": {"sites": {"Y1": {"Vzz_1e21_V_per_m2": -0.08, "asymmetry": 0.0}, "Y2": {"Vzz_1e21_V_per_m2": 0.4, "asymmetry": 0.0}, "Sb": {"Vzz_1e21_V_per_m2": 1.77, "asymmetry": 0.0, "Vzz_axis": "along c", "isotope": "121Sb", "quadrupole_coupling_size_MHz": 23.2, "highest_NQR_line_MHz": 6.95}, "Te": {"Vzz_1e21_V_per_m2": -0.99, "asymmetry": 0.0}}}, "structure": {"cell": {"a": 4.354, "c": 10.658}, "sites": [["Y", "1a", 0, 0, 0], ["Y", "2d", "1/3", "2/3", 0.34], ["Sb", "1b", 0, 0, 0.5], ["Te", "2d", "1/3", "2/3", 0.833]], "relaxed_in": "r²SCAN+rVV10", "starting_structure": "a calculated one from the Open Quantum Materials Database"}, "ground_state": {"method": "r²SCAN+rVV10", "program": "dft", "energy_above_hull_meV_per_atom": 14, "magnetic_order": "none"}, "notes_on_the_results": {"notes": ["By Löwdin's projections, Sb's p orbital along the axis of Vzz holds 1.34 electrons, and the two across it 1.33 each on average. These counts move charge from anions to cations, so they compare only between sites with like neighbours, and to about 0.03 electron. In our tests an imbalance of under 0.2 electron followed the gradient poorly.", "At Y1, Y2 and Te, a coarser mesh of k-points may change the gradient by up to a quarter, or by 0.04 × 10²¹ V/m² where it is small.", "The remaining notes are on the crystal's structure and ground state.", "Another structure of this formula, one from Alexandria in space group Immm, lies 9 meV per atom below the crystal."]}, "run_times": {"this_property": ["r²SCAN+rVV10 single point with electric field gradients, 2 runs (6 atoms): 8 s (1,125 k-points) and 14 s (2,888 k-points) on 16 vCPUs (Intel Xeon).", "r²SCAN+rVV10 single point (6 atoms, 605 k-points): 13 s on 4 vCPUs (Intel Xeon).", "Together these used 6.7 vCPU-minutes."]}}